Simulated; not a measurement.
{"formula": "SrSiN2", "space_group": "P2_1/c", "property": "point defect", "of": {"defect": "interstitial Si"}, "method": {"name": "HSE06 supercell at one k-point, with the atoms held where r²SCAN left them after a search in PBEsol, and corrected for its size", "program": "VASP 6.6.1, with our DFT code for the band gap and the permittivities, and pydefect 0.10.1 for the correction", "known_error": "This sort of defect wasn't checked systematically, but donors' levels deeper than 0.1 eV were 0.3 eV from measured ones on average, and anion vacancies' 0.5 eV."}, "notes": ["Charges from +4 to 0 were calculated, in a supercell of 64 atoms whose images lie 9.6 Å apart. There, at one mean-value k-point, away from Γ, VASP relaxed 19 defect structures with PBEsol, and then, with r²SCAN, the best at each charge that the defect held. A relaxation stops, often at its first step in the second functional, once it is predicted to gain under 4 meV more in the first or 8 meV in the second, and that gain is counted. One that runs out of steps may have up to 50 meV left. The size correction (after Kumagai and Oba) uses a static permittivity of 13.7 to 16.0 by axis.", "Each charge's spin was chosen in PBEsol, at a k-point that splits degenerate levels, so a higher one may be the true one. Only its likeliest places were calculated, so a lower one may have been missed. Only the nearest neighbours are listed, so longer bonds may be left out.", "The remaining notes are on the crystal's structure and ground state.", "The gap in r²SCAN is typically 20 to 30% too narrow, by our tests."], "caution": "Some of these results are doubtful; see the notes after them.", "values": {"host_band_gap_eV": 4.08, "stable_charges": [4, 2, 1, 0], "further_charges_may_be_stable": true, "transition_levels": [{"charges": "+4/+2", "above_valence_band_eV": 0.64, "below_conduction_band_eV": 3.44}, {"charges": "+2/+1", "above_valence_band_eV": 2.06, "below_conduction_band_eV": 2.01}, {"charges": "+1/0", "above_valence_band_eV": 2.47, "below_conduction_band_eV": 1.6}]}, "structure": {"cell": {"a": 5.995, "b": 7.273, "c": 5.509, "beta": 113.49}, "sites": [["Sr", "4e", 0.1617, 0.0707, 0.3241], ["Si", "4e", 0.3926, 0.6413, 0.4343], ["N", "4e", 0.2819, 0.7274, 0.1188], ["N", "4e", 0.2932, 0.0899, 0.9162]], "relaxed_in": "r²SCAN", "starting_structure": "a measured one from the Crystallography Open Database"}, "ground_state": {"method": "r²SCAN", "program": "our DFT code", "energy_above_hull_meV_per_atom": 0, "magnetic_order": "none"}, "notes_on_the_results": {"notes": ["VASP then ran HSE06 on five of the defect's structures and on the perfect cell, with the atoms held. Those are the states that were stable in r²SCAN or might become so, and the hybrid hasn't tested any other charge. The valence-band top is the perfect cell's highest level, moved by r²SCAN's step from its k-point to the true top, and the gap of 4.1 eV is HSE06's by our DFT code.", "As the Fermi level rises through the gap, the defect's charge goes from +4 to +2, then +1, then 0. (+4/+2) lies 0.64 eV above the valence-band top and 3.44 eV below the conduction-band bottom. It takes more than one electron at once (negative U), and there the charge +3 lies 0.55 eV higher. (+2/+1) lies 2.06 eV above the valence-band top and 2.01 eV below the conduction-band bottom. (+1/0) lies 2.47 eV above the valence-band top and 1.60 eV below the conduction-band bottom. No negative state was found to be stable in the gap.", "Counting from the valence-band top, the study from r²SCAN's energies, in the same gap, has (+4/+2) at 0.69 eV; (+2/+1) at 1.94 eV; (+1/0) at 2.54 eV.", "At a charge of +2, it has 3 N at 1.82 to 1.89 Å, and one Sr atom has moved 1.1 Å away from it. At a charge of +1, with one unpaired electron and 46% of the atoms' spin on one Si, it has 2 N at 1.81 to 1.84 Å, and one Sr atom has moved 1.2 Å away from it. At a charge of 0, it has 2 N at 1.90 Å, and one Sr atom has moved 1.1 Å away from it. At a charge of +4, it has 4 N at 1.72 to 1.84 Å, and 2 N atoms have moved 0.8 to 0.9 Å towards it.", "No run was made at a negative charge, since the search stops where PBEsol shows no level of the defect's own for more electrons, so such a state isn't ruled out.", "HSE06 often makes so wide a gap too narrow, by a few tenths of an eV or, in the widest, by over 2 eV, so levels may lie further from one edge or both than is given, and one just inside the true gap may be missed."]}, "run_times": {"this_property": ["Our DFT code, r²SCAN single point (16 atoms, 48 k-points): 7 s on 4 vCPUs (AMD EPYC).", "Our DFT code, HSE06 single point with band energies (16 atoms, 24 k-points, bands at 3 k-points): 47 s on 16 vCPUs (AMD EPYC).", "Our DFT code, r²SCAN single point with band energies (16 atoms, 90 k-points, bands at 4 k-points): 13 s on 4 vCPUs (AMD EPYC).", "Our DFT code, r²SCAN DFPT Γ-point phonons, permittivity and Born charges with their ground state (16 atoms, 48 k-points, further k-points of its own for the field's response): 28 s on 16 vCPUs (AMD EPYC).", "pydefect, finite-size charge corrections, 23 runs: 2 to 3 s each on 4 vCPUs (AMD EPYC), summing to 52 s.", "Its runs, timed or not, include those on the perfect crystal, and the semilocal search for the defect's structures."]}}